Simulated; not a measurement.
{"formula": "GaBi", "space_group": "C2/m", "property": "electric field gradients and quadrupole couplings", "method": {"name": "r²SCAN+rVV10", "program": "dft", "known_error": "In our tests on 74 crystals, 83 quadrupole couplings of various elements lay typically 10% from the measured ones, and within 25% four times in five, though small ones can be far off."}, "notes": ["The gradients are for atoms at rest. Vzz is the tensor's principal value of largest size. A coupling is the size of eQVzz/h, for the isotope's tabulated quadrupole moment Q (Stone, IAEA, INDC(NDS)-0833, 2021, and for Bi arXiv:2503.19488). The gradients are calculated with harder PAW data than usual, which can change the gradients at elements other than Bi by about a tenth.", "Spin–orbit coupling is left out, which can move the gradients at and beside Bi. In our tests it moved some heavy elements' by next to nothing, and Bi's in Bi₂Se₃ by over half.", "The remaining notes are on the crystal's structure and ground state.", "The crystal's structure is within 0.1 Å of space group Immm."], "caution": "Some of these results are doubtful; see the notes after them.", "values": {"sites": {"Ga": {"Vzz_1e21_V_per_m2": -2.4, "asymmetry": 0.02, "isotope": "69Ga", "quadrupole_coupling_size_MHz": 9.94, "highest_NQR_line_MHz": 4.97}, "Bi": {"Vzz_1e21_V_per_m2": 15.4, "asymmetry": 0.76, "Vzz_axis": "along c (towards a neighbouring Bi)", "isotope": "209Bi", "quadrupole_coupling_size_MHz": 157, "highest_NQR_line_MHz": 24.9}}}, "structure": {"cell": {"a": 20.054, "b": 3.215, "c": 3.311, "beta": 99.08}, "sites": [["Ga", "4i", 0.2123, 0, 0.214], ["Bi", "4i", 0.0851, 0, 0.5898]], "relaxed_in": "r²SCAN+rVV10", "starting_structure": "a calculated one from the Alexandria database"}, "ground_state": {"method": "r²SCAN+rVV10", "program": "dft", "energy_above_hull_meV_per_atom": 122, "magnetic_order": "none"}, "notes_on_the_results": {"notes": ["By Löwdin's projections, Bi's p orbital along the axis of Vzz holds 0.98 electrons, and the two across it 1.04 each on average. These counts move charge from anions to cations, so they compare only between sites with like neighbours, and to about 0.03 electron. In our tests an imbalance of under 0.2 electron followed the gradient poorly.", "At Ga, a coarser mesh of k-points may change the gradient by up to a quarter, or by 0.04 × 10²¹ V/m² where it is small.", "The remaining notes are on the crystal's structure and ground state.", "The crystal's relaxation began in space group P-1 with 4 atoms in the primitive cell, and ended within 0.03 Å of the higher symmetry of space group C2/m.", "Another structure of this formula, one from the Materials Project in space group F-43m, lies 118 meV per atom below the crystal."]}, "run_times": {"this_property": ["r²SCAN+rVV10 single point with electric field gradients (4 atoms, 10,368 k-points, 800 eV cutoff): 3.2 min on 32 vCPUs (AMD EPYC).", "r²SCAN+rVV10 single point with electric field gradients (4 atoms, 4,160 k-points, 800 eV cutoff): 95 s on 16 vCPUs (AMD EPYC).", "r²SCAN+rVV10 single point (4 atoms, 2,240 k-points): 27 s on 16 vCPUs (AMD EPYC).", "Together these used 2.3 vCPU-hours."]}}